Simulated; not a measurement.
{"formula": "Au3Al", "space_group": "Immm", "property": "optical response and colour of a metal", "method": {"name": "r²SCAN", "program": "dft", "known_error": "In our tests on 21 metals, its reflectance near 633 nm missed the measured one by 4 percentage points in the median, but by 19 to 28 in copper, TiN and AuAl₂, and in an earlier test by 38 in VN."}, "notes": ["The spectrum is that of independent particles, without local fields or spin–orbit coupling. The free electrons' damping isn't calculated, but taken as 0.1 eV. The transitions between bands are smeared by 0.1 eV, and their lifetimes, which would smooth peaks and dips, are left out.", "A reflectance is a flat surface's at normal incidence, and the colour is that of its mirror reflection in daylight. They and ε are means over polarisations. The film is free-standing and has that mean ε, and the sunlight is AM1.5G. The sphere is far smaller than the wavelength, and a value for a range is a mean over photon energy.", "r²SCAN puts the filled d bands of Au too high, so any transitions from them begin too low, in a true metal by some tenths of an eV.", "The lowest plasmon is taken as the first energy at which ε₁ rises through zero with an ε₂ under 2, or under 5 if that zero is sharp. The strongest peak of energy loss can lie far higher. Over 8 eV ε₁ often grazes zero, so the plasmon can be many eV wide, and another zero could have counted. Its energy hasn't been tested against measurement."], "caution": "The crystal's structure or ground state is in some doubt; see the notes after the results.", "values": {"unscreened_plasma_energy_of_free_electrons_eV": 6.7, "least_unscreened_plasma_energy_over_polarisations_eV": 5.37, "polarisation_of_plasmon_and_onset": "along b", "lowest_plasmon_eV": 11.88, "interband_onset_eV": null, "reflectance_percent": {"450 nm": 57, "550 nm": 65, "633 nm": 69, "650 nm": 70}, "permittivity_at_633_nm": {"ε1": -13, "ε2": 16}, "interband_ε2": {"0.5 eV": 36, "0.75 eV": 43, "1 eV": 56, "1.25 eV": 31, "1.5 eV": 22, "2 eV": 15, "3 eV": 11, "5 eV": 4.5}, "plasmonic_quality_−ε1/ε2_at_633_nm": 0.79, "colour_CIELAB": {"L*": 84, "a*": 1, "b*": 6, "C*": 6}, "sunlight_absorbed_by_an_opaque_piece_percent": 28, "daylight_through_a_10_nm_film_percent": 27, "width_of_hyperbolic_range_eV": 0.0, "absorption_of_a_small_sphere_in_water_um2_per_um3": {"400 to 700 nm": 19, "700 to 1350 nm": 3.3}, "mean_interband_ε2_from_800_to_2500_nm": 39}, "structure": {"cell": {"a": 3.561, "b": 4.282, "c": 8.845}, "sites": [["Au", "2a", 0, 0, 0], ["Au", "4j", 0.5, 0, 0.2812], ["Al", "2c", 0.5, 0.5, 0]], "relaxed_in": "r²SCAN", "starting_structure": "a calculated one from the Alexandria database"}, "ground_state": {"method": "r²SCAN", "program": "dft", "energy_above_hull_meV_per_atom": 37, "magnetic_order": "none"}, "notes_on_the_results": {"notes": ["The free electrons' plasma energy is 6.70 eV (7.2 along a, 7.4 along b and 5.4 along c). The plasmon is given for light polarised along b, where the crystal conducts best. That polarisation's ε₁ first rises through zero at 5.26 eV, but with an ε₂ of 4.6 that is too damped to count as a plasmon. With such a loss a zero counts only if its width is under a fifth of its energy, and this one's width is 3.71 eV. The lowest zero that is sharp, or has little loss, is the plasmon at 11.88 eV.", "Up to 8 eV, the mean ε₂ of the transitions between bands has a local peak of 62 at 0.9 eV. For light polarised along b, the ε₂ of the transitions between bands is already over 1 at 0.3 eV, the lowest energy that is looked at, so no onset is given. A clear window, in which it stays under 1 just above the plasmon, is looked for only where the plasmon lies under 5 eV.", "At 633 nm, depending on the polarisation, it reflects 66% along a, 72% along b and 70% along c, a contrast of 6 points.", "The absorption of a small sphere of it in water has no strong, clear peak between 0.5 and 5 eV, but rises to 88 μm² per μm³ by 5 eV. The sphere's plasmon needs ε₁ near −3.5 and a small ε₂.", "From 6.94 eV to 8 eV, the highest that is looked at, ε₁ is negative for one polarisation and positive for another, and that is the widest of several such stretches. But to count as hyperbolic it has to be larger in size than ε₂ in both, and no such range is 0.05 eV wide. Within that stretch it comes nearest at 7.60 eV, where ε is 0.29 + 4.5i along a, −0.31 + 4.7i along b and −0.28 + 4.3i along c.", "The remaining notes are on the crystal's structure and ground state.", "Another structure of this formula, one built by analogy with a form of Ag₃Al, in space group R3, lies 8 meV per atom below the crystal."]}, "run_times": {"this_property": ["r²SCAN single point with independent-particle optics (4 atoms, 864 k-points, 21 empty bands): 97 s on 4 vCPUs (AMD EPYC)."]}}